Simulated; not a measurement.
{"title": "Co-reactant's ligand exchange, on amorphous Ta₂O₅ with 4.7 OH per nm²: first AlMe₃ monomer binds at O–H and loses Me as CH₄; and in this step H₂O replaces the grafted group's Me with OH, releasing CH₄", "sort": "co-reactant's ligand exchange", "process": "Steps of this sort occur in a co-reactant's half-cycle of atomic layer deposition. These molecules and this surface are one of many combinations that were calculated for comparison, and need not be a working process.", "equation": "O–AlMe₂* + H₂O → O–AlMe(OH)* + CH₄", "notation": "A star marks what is bound to the surface. The atoms before a grafted atom count the surface's hydrogens that its ligands have taken, and it may be bonded to more. Me is methyl.", "surface": "amorphous Ta₂O₅ with 4.7 OH per nm², carrying the product of O–H* + AlMe₃ → O–AlMe₂* + CH₄. Its Al atom is bonded to one O and one OH of the face's own", "molecules": ["AlMe₃, trimethylaluminium (TMA)", "H₂O, water", "CH₄, methane"], "series": [{"series": "on several surfaces: first AlMe₃ monomer binds at X–H and loses Me as CH₄; and in this step H₂O replaces the grafted group's Me with OH, releasing CH₄", "what_changes": "the surface", "here": "amorphous Ta₂O₅ with 4.7 OH per nm²"}, {"series": "on amorphous Ta₂O₅ with 4.7 OH per nm²: first AlL₃ binds at O–H and loses L as HL; and in this step H₂O replaces the grafted group's L with OH, releasing HL", "what_changes": "the ligand L", "here": "Me"}, {"series": "on amorphous Ta₂O₅ with 4.7 OH per nm²: first a precursor of Al binds at O–H and loses Me as CH₄; and in this step H₂O replaces the grafted group's Me with OH, releasing CH₄", "what_changes": "the rest of the precursor", "here": "AlMe₃ monomer"}], "method": {"slab": "The slab was cut from a glass that the learned potential PET-MAD-S 1.6 quenched from the melt, and that r²SCAN+rVV10 relaxed to zero stress. Its lower part is held, and carries three split water molecules. That potential placed the water, and annealed the slab, and r²SCAN+rVV10 then chose among several forms. This is one patch of 1.3 nm² of one glass, whose sites differ from each other and from other patches'. For this record DFT relaxed all but the 49 held atoms of the slab's 110 (AlTa₂₄C₂H₁₇O₆₆), in a periodic cell of 11.13 by 11.42 Å at 92° (1.27 nm²) that is 27.5 Å high. Any DFT that went into making the slab beforehand, as for its lattice constants, was done in our DFT code, another plane-wave PAW code.", "dft": "Plane-wave PAW DFT in VASP 6.6.1, with a cutoff of 500 eV, the Γ point alone, Gaussian smearing of 0.01 eV and a dipole correction. Each gas is one molecule in a box, at the same cutoff. The PAW datasets are VASP's Al, C_GW_new, H_GW, O_GW_new and Ta_sv_GW, whose projectors are applied in real space on slabs. Structures were converged on r²SCAN+rVV10's own forces, to 0.03 eV/Å unless a doubt says otherwise, by our optimiser, in which a learned potential only chooses the next point. Each energy is then a single point from a fresh start, with its total moment held at a whole number. Where a closed shell on a slab had orbitals that polarise easily, or a narrow gap, a start with opposed moments was tried too, and a triplet if that won, if the gap was narrow or, in r²SCAN+rVV10, if one atom had filled and empty levels close together. A molecule with a small gap was tried at other total moments. Other methods began from r²SCAN+rVV10's moments, and on a slab kept an open shell's total. The lowest state is given, and that search can miss a lower one. The values in HSE06-D3(BJ), rev-vdW-DF2 and RPBE are such single points on r²SCAN+rVV10's structures, and not those methods' own minima or saddles. RPBE has no dispersion term, so can put a state that dispersion binds, as it does a large adsorbed molecule, far too high. Short launches in RPBE start each run, seed its spins, and print the charges of r²SCAN+rVV10's orbitals, which they then hold still. Their energies and forces, of which VASP can warn, aren't used.", "search": "Paths were searched with the potential PET-MAD (PET-MAD-S 1.6, learned from r²SCAN without spin), with D3(BJ) added. From 5 choices of reacting atoms it relaxed 212 poses with the bonds half made, tried to climb from 32 of them to saddles, and drove the bonds from 20 other starts, and found 37 paths, repeats included. The choices were of these sorts: at the grafted Al, with the molecule's hydrogen going straight to the Me; at the grafted Al, with the molecule's proton passed on by an OH bonded to one Ta; at the grafted Al, with the molecule's proton passed on by an OH bonded to one Al and one Ta. A second learned potential made 178 further searches for saddles and relaxed 200 poses of the adsorbed gas. The path that is given began as the second potential's proposal. 10 of the lowest paths were then tried in DFT. The record gives one that runs downhill from the gas if there is one, and otherwise the lowest, preferring those without side reactions. Each saddle has a negative curvature in DFT, and was followed down on both sides. A lower path, or another reaction altogether, may exist. Any barrier between the gas and the path's start wasn't searched for in DFT.", "zero_point_terms": "They are harmonic, from the vibrations of 16 atoms at and around the reacting bonds, with all the others held. Each is for r²SCAN+rVV10's own states, and needn't suit a method whose value is between others. DFT's are from central differences of 0.03 Å, which soften the turning of an X–H, so that a free H₂'s or HF's reads up to about 200i cm⁻¹. "}, "known_errors": ["This sort of step missed our check against measurements. Against 4 measured apparent activation energies, of silanes with silica's OH and of water with Al–CH₃, with zero-point terms added, r²SCAN+rVV10 was off by 0.27 eV on average (31% of their mean size), and too low in 2. On the same structures the error was 0.26 eV (30%) in HSE06-D3(BJ), 0.28 eV (33%) in rev-vdW-DF2, 0.48 eV (56%) in RPBE. Of 5 differences over 0.3 eV between those cases, r²SCAN+rVV10 had the right sign in 3, and was off by 0.45 eV (55%) on average. One reference was measured in supercritical CO₂, and one is our slope through two measured rates. No barrier of a metal precursor, or on a nitride, was checked. As a rough test of energies, one molecule's ligand exchanges in r²SCAN+rVV10 released this share of a whole cycle's measured heat, which includes the film's condensation: 72% for Al₂O₃. These checks, and any counts of repeated searches, are from calculations in our DFT code, another code. On our DFT code's structures for 81 cases, VASP's barriers and energies differed from that code's by a mean 0.016 eV in r²SCAN+rVV10 (1.4% of their mean size), by 0.009 eV or less in HSE06-D3(BJ) and RPBE (under 1%), and by 0.031 eV in rev-vdW-DF2 (3%). In the 38 quickest of 64 cases that were repeated whole, r²SCAN+rVV10's values differed by a median 0.013 eV (1%). But three of those searches ended with another path or site, and had values up to fourfold, or 1.5 eV, apart.", "In 97 random steps of this kind, searched with one potential, a second search with twice the tries found a path more than 0.1 eV lower, or one with no barrier, in 16, where barriers averaged 0.9 eV. Three slower ones hadn't ended, and neither search can find a mechanism that wasn't among its routes.", "In our DFT code, a finer k-mesh moved barriers and reaction energies by under 0.01 eV on average (under 1%), and by 0.17 eV at most.", "Energies are electronic ones, extrapolated to no smearing, with no zero-point, thermal or entropy terms and no spin–orbit coupling. They hold for this slab and coverage, and the slab's size wasn't varied for this case."], "doubts": ["Some of these results are doubtful; see the notes after them."], "reacting_bonds": {"site_and_mechanism": "at the grafted Al, with the molecule's proton passed on by an OH bonded to one Al and one Ta", "bonds_to_form": ["Al102–O111", "H112–O97", "H100–C107"], "bonds_to_break": ["O111–H112", "O97–H100", "Al102–C107"]}, "outcome": "Three saddles were found on the path.", "values": [{"quantity": "barrier", "definition": "The energy of saddle 1 less that of the path's start. It's the path's largest rise from a minimum to a later saddle.", "eV": {"r²SCAN+rVV10": 1.04, "HSE06-D3(BJ)": 1.1, "rev-vdW-DF2": 0.99, "RPBE": 1.01}, "agreement": "The slab's 3 methods with dispersion span 0.11 eV, or 11% of r²SCAN+rVV10's value.", "zero_point_term_to_add_eV": {"r²SCAN+rVV10": -0.1}}, {"quantity": "saddle's energy from the gas", "definition": "The energy of saddle 1 less that of the reactants apart. It's negative where the saddle lies below the gas's level.", "eV": {"r²SCAN+rVV10": 0.01, "HSE06-D3(BJ)": 0.24, "rev-vdW-DF2": 0.14, "RPBE": 0.72}, "agreement": "The slab's 3 methods with dispersion agree on the sign, and span 0.23 eV.", "zero_point_term_to_add_eV": {"r²SCAN+rVV10": 0.03}}, {"quantity": "reverse barrier", "definition": "The energy of saddle 1 less that of intermediate 4. It's the largest such rise on the way back from the path's end.", "eV": {"r²SCAN+rVV10": 1.74, "HSE06-D3(BJ)": 1.79, "rev-vdW-DF2": 1.74, "RPBE": 2.07}, "agreement": "The slab's 3 methods with dispersion span 0.05 eV, or 3% of r²SCAN+rVV10's value.", "zero_point_term_to_add_eV": {"r²SCAN+rVV10": -0.1}}, {"quantity": "adsorption energy", "definition": "The energy of the path's start less that of the reactants apart. It's negative where the gas binds, before it reacts. Only places near the reacting sites were searched.", "eV": {"r²SCAN+rVV10": -1.03, "HSE06-D3(BJ)": -0.86, "rev-vdW-DF2": -0.85, "RPBE": -0.28}, "agreement": "The slab's 3 methods with dispersion agree on the sign, and span 0.18 eV, or 17% of r²SCAN+rVV10's value. RPBE, without dispersion, has the same sign as r²SCAN+rVV10.", "zero_point_term_to_add_eV": {"r²SCAN+rVV10": 0.13}}, {"quantity": "reaction energy", "definition": "The energy of the products apart less that of the reactants apart. It's negative where the step releases energy. The surface after was relaxed from this path's end, and may not be in its lowest form.", "eV": {"r²SCAN+rVV10": -1.47, "HSE06-D3(BJ)": -1.32, "rev-vdW-DF2": -1.35, "RPBE": -1.31}, "agreement": "The slab's 3 methods with dispersion agree on the sign, and span 0.15 eV, or 10% of r²SCAN+rVV10's value. RPBE, without dispersion, has the same sign as r²SCAN+rVV10.", "zero_point_term_to_add_eV": {"r²SCAN+rVV10": 0.07}}, {"quantity": "reaction energy to the lowest product found", "definition": "The same equation's energy, to the lowest product of a separate search over sites and conformers, which a learned potential proposed and DFT relaxed. No path to that product was calculated. This case's series take this value. Its route or site, before it relaxed: at the grafted Al, with the molecule's proton passed on by an OH bonded to one Al and one Ta.", "eV": {"r²SCAN+rVV10": -1.52, "HSE06-D3(BJ)": -1.39, "rev-vdW-DF2": -1.44, "RPBE": -1.46}, "agreement": "The slab's 3 methods with dispersion agree on the sign, and span 0.13 eV, or 9% of r²SCAN+rVV10's value. RPBE, without dispersion, has the same sign as r²SCAN+rVV10."}, {"quantity": "reaction energy before anything leaves", "definition": "The energy of the path's end less that of the reactants apart.", "eV": {"r²SCAN+rVV10": -1.63, "HSE06-D3(BJ)": -1.5, "rev-vdW-DF2": -1.48, "RPBE": -1.29}, "agreement": "The slab's 3 methods with dispersion agree on the sign, and span 0.15 eV, or 9% of r²SCAN+rVV10's value. RPBE, without dispersion, has the same sign as r²SCAN+rVV10.", "zero_point_term_to_add_eV": {"r²SCAN+rVV10": 0.1}}, {"quantity": "desorption energy of what leaves", "definition": "The energy of the products apart less that of the path's end. It includes the surface's relaxation afterwards, and no barrier to it was searched for.", "eV": {"r²SCAN+rVV10": 0.16, "HSE06-D3(BJ)": 0.18, "rev-vdW-DF2": 0.13, "RPBE": -0.02}, "agreement": "The slab's 3 methods with dispersion agree on the sign, and span 0.05 eV, or 31% of r²SCAN+rVV10's value.", "zero_point_term_to_add_eV": {"r²SCAN+rVV10": -0.03}}], "rate_constants": {"about": "log₁₀ of rates in s⁻¹ over one saddle at one site, by harmonic transition-state theory. Each takes its method's energies, and r²SCAN+rVV10's quantum vibrations of the atoms that the zero-point terms cover, with those under 50 cm⁻¹ raised to that. The spread is that of the methods with dispersion. It isn't the whole error, since tunnelling, other paths, anharmonic motion and the other atoms' entropy are left out. None is given where a barrier is too low for the theory, or from a molecule that the method binds by under 3kT. They haven't been checked against measurements, and aren't rates of growth or etching.", "tables": [{"of": "From the gas over saddle 1. It's for a free site and an ideal gas at 1 Torr, and holds while adsorbed molecules mostly desorb again. None is given where they would mostly fill the site.", "rates": [{"celsius": 100, "log10_per_second": {"r²SCAN+rVV10": null, "HSE06-D3(BJ)": -2.3, "rev-vdW-DF2": -0.9, "RPBE": -8.8}}, {"celsius": 200, "log10_per_second": {"r²SCAN+rVV10": 0.8, "HSE06-D3(BJ)": -1.6, "rev-vdW-DF2": -0.5, "RPBE": -6.8}, "spread_in_decades": 2.4}, {"celsius": 300, "log10_per_second": {"r²SCAN+rVV10": 0.9, "HSE06-D3(BJ)": -1.2, "rev-vdW-DF2": -0.2, "RPBE": -5.4}, "spread_in_decades": 2.1}, {"celsius": 400, "log10_per_second": {"r²SCAN+rVV10": 0.9, "HSE06-D3(BJ)": -0.8, "rev-vdW-DF2": -0.1, "RPBE": -4.4}, "spread_in_decades": 1.7}]}, {"of": "From the path's start over saddle 1. The molecule can desorb instead, so this doesn't rank gases by how readily they react.", "rates": [{"celsius": 100, "log10_per_second": {"r²SCAN+rVV10": -0.6, "HSE06-D3(BJ)": -1.4, "rev-vdW-DF2": 0.1, "RPBE": -0.2}, "spread_in_decades": 1.5}, {"celsius": 200, "log10_per_second": {"r²SCAN+rVV10": 2.1, "HSE06-D3(BJ)": 1.4, "rev-vdW-DF2": 2.6, "RPBE": 2.4}, "spread_in_decades": 1.2}, {"celsius": 300, "log10_per_second": {"r²SCAN+rVV10": 3.8, "HSE06-D3(BJ)": 3.3, "rev-vdW-DF2": 4.3, "RPBE": 4.1}, "spread_in_decades": 1.0}, {"celsius": 400, "log10_per_second": {"r²SCAN+rVV10": 5.1, "HSE06-D3(BJ)": 4.6, "rev-vdW-DF2": 5.4, "RPBE": null}, "spread_in_decades": 0.8}]}, {"of": "Backwards from intermediate 4 over saddle 1. The molecule can desorb instead, so this doesn't rank gases by how readily they react.", "rates": [{"celsius": 100, "log10_per_second": {"r²SCAN+rVV10": -10.9, "HSE06-D3(BJ)": -11.7, "rev-vdW-DF2": -10.9, "RPBE": null}, "spread_in_decades": 0.8}, {"celsius": 200, "log10_per_second": {"r²SCAN+rVV10": -6.3, "HSE06-D3(BJ)": -6.9, "rev-vdW-DF2": -6.3, "RPBE": null}, "spread_in_decades": 0.6}, {"celsius": 300, "log10_per_second": {"r²SCAN+rVV10": -3.2, "HSE06-D3(BJ)": -3.7, "rev-vdW-DF2": -3.2, "RPBE": null}, "spread_in_decades": 0.5}, {"celsius": 400, "log10_per_second": {"r²SCAN+rVV10": -1.1, "HSE06-D3(BJ)": null, "rev-vdW-DF2": -1.1, "RPBE": null}}]}]}, "notes": ["Where two minima follow each other on the path, the saddle between them wasn't located. They can differ in conformation or in bonding.", "HSE06-D3(BJ)'s exact exchange is on VASP's coarser grid (PRECFOCK = Fast). "], "states": {"about": "All of these are r²SCAN+rVV10's, unless a key names another method. An atom's number is its place in the cell, and a bonded neighbour is any atom within about 1.3 times the sum of the covalent radii, which at a saddle can be a mere contact. Energies count from the surface before the step, with any arriving gas far away. An imaginary wavenumber is from DFT's curvature along a direction that the optimiser's model gave, so its size is roughly a lower limit. Stiff vibrations are the harmonic ones above 1300 cm⁻¹, of the atoms around the reacting bonds alone. A slab's gap and edges are those of the whole thin slab at its k-points, surface states and underside included, so they aren't the material's own. Where a molecule has no bound empty level, its LUMO is a state of its box. The dipole is the whole cell's, and is positive where its positive end is on top. Bader's charges are from VASP's smooth valence density, in basins that critic2 found, and in tests lay up to 0.23 e from those of our DFT code (about 6% of Si's, and 10% of H's). ", "in_order": [{"state": "the surface before the step", "is": "a minimum", "lengths_Å": {"H100–C107": 2.95, "O97–H100": 0.97, "Al102–C107": 1.96}, "bonded_neighbours_Å": {"O97": "H100 0.97, Al102 1.88, Ta76 2.13", "H100": "O97 0.97", "C107": "H108 1.10, H109 1.10, H110 1.10, Al102 1.96"}, "bader_charges_e": {"O97": -1.44, "H100": 0.69, "Al102": 2.37, "C107": -0.64}, "gap_eV": {"r²SCAN+rVV10": 2.45, "HSE06-D3(BJ)": 3.36}, "band_edges_from_the_vacuum_eV": {"r²SCAN+rVV10": {"highest_filled": -6.0, "lowest_empty": -3.55}, "HSE06-D3(BJ)": {"highest_filled": -6.61, "lowest_empty": -3.25}}, "dipole_e_Å": -0.09}, {"state": "the arriving gas", "is": "a molecule of H₂O", "lengths_Å": {"O111–H112": 0.96}, "stiff_vibrations_per_cm": [1629, 3778, 3882], "bonded_neighbours_Å": {"O111": "H112 0.96, H113 0.96", "H112": "O111 0.96"}, "bader_charges_e": {"O111": -1.25, "H112": 0.62}, "homo_lumo_gap_eV": {"r²SCAN+rVV10": 7.19, "HSE06-D3(BJ)": 7.95}}, {"state": "the path's start", "is": "a minimum", "energy_eV": -1.03, "lengths_Å": {"Al102–O111": 4.39, "H112–O97": 2.95, "H100–C107": 2.95, "O111–H112": 0.97, "O97–H100": 0.97, "Al102–C107": 1.98}, "bonded_neighbours_Å": {"O97": "H100 0.97, Al102 1.87, Ta76 2.17", "H100": "O97 0.97", "C107": "H108 1.10, H110 1.10, H109 1.10, Al102 1.98", "O111": "H113 0.97, H112 0.97, Ta72 2.25", "H112": "O111 0.97"}, "bader_charges_e": {"O97": -1.43, "H100": 0.67, "Al102": 2.38, "C107": -0.62, "O111": -1.3, "H112": 0.69, "sum over the atoms from the gas": 0.07}, "gap_eV": {"r²SCAN+rVV10": 2.85, "HSE06-D3(BJ)": 3.75}, "dipole_e_Å": 0.09, "other_bonds_since_the_reactants": "Ta72–O111 formed"}, {"state": "saddle 1", "is": "a saddle", "energy_eV": 0.01, "lengths_Å": {"Al102–O111": 4.1, "H112–O97": 2.51, "H100–C107": 1.46, "O111–H112": 0.97, "O97–H100": 1.22, "Al102–C107": 2.13}, "angles_deg": {"H112–O111–Al102": 45, "C107–Al102–O111": 106, "O111–H112–O97": 153, "H100–O97–H112": 123, "O97–H100–C107": 153, "Al102–C107–H100": 56}, "imaginary_wavenumber_per_cm": 1286, "bonded_neighbours_Å": {"O97": "H100 1.22, Al102 1.81, Ta76 2.02", "H100": "O97 1.22, Al102 1.78", "C107": "H108 1.09, H110 1.10, H109 1.10, Al102 2.13", "O111": "H113 0.97, H112 0.97, Ta72 2.27", "H112": "O111 0.97"}, "bader_charges_e": {"O97": -1.38, "H100": 0.46, "Al102": 2.39, "C107": -0.62, "O111": -1.28, "H112": 0.67}, "gap_eV": {"r²SCAN+rVV10": 3.49, "HSE06-D3(BJ)": 4.39}, "dipole_e_Å": 0.39, "other_bonds_since_the_reactants": "Ta72–O111 formed"}, {"state": "intermediate 1", "is": "a minimum", "energy_eV": -1.14, "lengths_Å": {"Al102–O111": 3.95, "H112–O97": 2.48, "H100–C107": 1.1, "O111–H112": 0.97, "O97–H100": 2.43, "Al102–C107": 2.72}, "other_bonds_since_the_reactants": "Ta72–O111 formed"}, {"state": "intermediate 2", "is": "a minimum", "energy_eV": -1.15, "lengths_Å": {"Al102–O111": 3.92, "H112–O97": 2.48, "H100–C107": 1.09, "O111–H112": 0.97, "O97–H100": 2.71, "Al102–C107": 3.32}, "bonded_neighbours_Å": {"O97": "Al102 1.71, Ta76 1.94", "H100": "C107 1.09", "C107": "H100 1.09, H108 1.09, H109 1.09, H110 1.09", "O111": "H113 0.97, H112 0.97, Ta72 2.28", "H112": "O111 0.97"}, "bader_charges_e": {"O97": -1.4, "H100": 0.07, "Al102": 2.37, "C107": 0.07, "O111": -1.32, "H112": 0.69}, "gap_eV": {"r²SCAN+rVV10": 3.73, "HSE06-D3(BJ)": 4.8}, "dipole_e_Å": 0.5, "other_bonds_since_the_reactants": "Ta72–O111 formed"}, {"state": "saddle 2", "is": "a saddle", "energy_eV": -0.65, "lengths_Å": {"Al102–O111": 3.17, "H112–O97": 2.58, "H100–C107": 1.09, "O111–H112": 0.97, "O97–H100": 2.82, "Al102–C107": 3.42}, "angles_deg": {"H112–O111–Al102": 70, "C107–Al102–O111": 100, "O111–H112–O97": 103, "H100–O97–H112": 129, "O97–H100–C107": 118, "Al102–C107–H100": 75}, "bonded_neighbours_Å": {"O97": "Al102 1.71, Ta76 1.91", "H100": "C107 1.09", "C107": "H108 1.09, H100 1.09, H109 1.09, H110 1.09", "O111": "H113 0.96, H112 0.97", "H112": "O111 0.97"}, "bader_charges_e": {"O97": -1.36, "H100": 0.07, "Al102": 2.37, "C107": 0.03, "O111": -1.3, "H112": 0.65}, "gap_eV": {"r²SCAN+rVV10": 3.69, "HSE06-D3(BJ)": 4.75}, "dipole_e_Å": 0.38}, {"state": "intermediate 3", "is": "a minimum", "energy_eV": -1.68, "lengths_Å": {"Al102–O111": 1.9, "H112–O97": 2.54, "H100–C107": 1.09, "O111–H112": 1.03, "O97–H100": 3.42, "Al102–C107": 4.04}}, {"state": "intermediate 4", "is": "a minimum", "energy_eV": -1.73, "lengths_Å": {"Al102–O111": 1.91, "H112–O97": 2.52, "H100–C107": 1.09, "O111–H112": 1.03, "O97–H100": 4.72, "Al102–C107": 5.24}, "bonded_neighbours_Å": {"O97": "Al102 1.75, Ta76 1.88", "H100": "C107 1.09", "C107": "H108 1.09, H100 1.09, H109 1.09, H110 1.09", "O111": "H113 0.96, H112 1.03, Al102 1.91", "H112": "O111 1.03"}, "bader_charges_e": {"O97": -1.33, "H100": 0.04, "Al102": 2.42, "C107": -0.02, "O111": -1.4, "H112": 0.7}, "gap_eV": {"r²SCAN+rVV10": 3.64, "HSE06-D3(BJ)": 4.69}, "dipole_e_Å": 0.51}, {"state": "saddle 3", "is": "a saddle", "energy_eV": -0.99, "lengths_Å": {"Al102–O111": 1.86, "H112–O97": 1.26, "H100–C107": 1.09, "O111–H112": 1.21, "O97–H100": 5.93, "Al102–C107": 6.01}, "angles_deg": {"H112–O111–Al102": 72, "C107–Al102–O111": 109, "O111–H112–O97": 137, "H100–O97–H112": 91, "O97–H100–C107": 162, "Al102–C107–H100": 29}, "imaginary_wavenumber_per_cm": 1016, "bonded_neighbours_Å": {"O97": "Al102 1.82, Ta76 1.98", "H100": "C107 1.09", "C107": "H108 1.09, H100 1.09, H109 1.09, H110 1.09", "O111": "H113 0.96, H112 1.21, Al102 1.86", "H112": "O111 1.21, Al102 1.88"}, "bader_charges_e": {"O97": -1.36, "H100": -0.01, "Al102": 2.41, "C107": 0.04, "O111": -1.37, "H112": 0.63}, "gap_eV": {"r²SCAN+rVV10": 3.72, "HSE06-D3(BJ)": 4.78}, "dipole_e_Å": 0.54}, {"state": "the path's end", "is": "a minimum", "energy_eV": -1.63, "lengths_Å": {"Al102–O111": 1.73, "H112–O97": 0.97, "H100–C107": 1.09, "O111–H112": 2.55, "O97–H100": 5.93, "Al102–C107": 5.91}, "bonded_neighbours_Å": {"O97": "H112 0.97, Al102 1.86, Ta76 2.12", "H100": "C107 1.09", "C107": "H108 1.09, H109 1.09, H100 1.09, H110 1.09", "O111": "H113 0.96, Al102 1.73", "H112": "O97 0.97"}, "bader_charges_e": {"O97": -1.38, "H100": -0.03, "Al102": 2.42, "C107": 0.03, "O111": -1.47, "H112": 0.65}, "gap_eV": {"r²SCAN+rVV10": 2.9, "HSE06-D3(BJ)": 3.88}, "dipole_e_Å": 0.22}, {"state": "the surface after the step", "is": "a minimum", "lengths_Å": {"Al102–O111": 1.73, "H112–O97": 0.97, "O111–H112": 2.55}, "stiff_vibrations_per_cm": [1439, 1446, 2990, 3066, 3074, 3731, 3913], "bonded_neighbours_Å": {"O97": "H112 0.97, Al102 1.86, Ta76 2.13", "O111": "H113 0.96, Al102 1.73", "H112": "O97 0.97"}, "bader_charges_e": {"O97": -1.38, "Al102": 2.42, "O111": -1.47, "H112": 0.64}, "gap_eV": {"r²SCAN+rVV10": 2.96, "HSE06-D3(BJ)": 3.95}, "band_edges_from_the_vacuum_eV": {"r²SCAN+rVV10": {"highest_filled": -6.12, "lowest_empty": -3.16}, "HSE06-D3(BJ)": {"highest_filled": -6.81, "lowest_empty": -2.86}}, "dipole_e_Å": 0.18}, {"state": "the leaving gas", "is": "a molecule of CH₄", "lengths_Å": {"H100–C107": 1.09}, "bonded_neighbours_Å": {"H100": "C107 1.09", "C107": "H109 1.09, H110 1.09, H108 1.09, H100 1.09"}, "bader_charges_e": {"H100": 0.01, "C107": 0.06}, "homo_lumo_gap_eV": {"r²SCAN+rVV10": 9.67, "HSE06-D3(BJ)": 10.15}}]}, "structures": {"about": "Positions in Å of the reacting groups and the atoms that hold them, with the vacuum along +z. The slab is periodic in its plane, so two bonded atoms may be printed a cell apart. The minima and saddles are r²SCAN+rVV10's."}, "notes_on_the_results": {"doubts": ["Another proposed path, which might be lower, came to nothing in DFT. It reacted in another way first."]}, "run_times": ["search for the lowest product with the learned potential PET-MAD and D3(BJ), 2 runs (113 to 115 atoms): 564 to 760 s each on 16 vCPUs (AMD EPYC, Intel Xeon).", "first guesses at the step's saddles with the learned potential PET-MAD and D3(BJ), 2 runs (113 to 115 atoms): 432 to 540 s each on 16 vCPUs (AMD EPYC).", "relaxations with a learned potential, and not DFT, 3 runs (108 to 113 atoms): 35 to 52 s each on one shared H100.", "checks of the proposed structures with the learned potential PET-MAD and D3(BJ), 3 runs (113 to 115 atoms): 56 to 452 s each on 8 vCPUs (AMD EPYC, Intel Xeon).", "r²SCAN+rVV10 relaxation in VASP, with the learned potential PET-MAD choosing the steps, 16 runs (102 to 113 atoms): 340 to 1,173 s each on 32 vCPUs (AMD EPYC, Intel Xeon).", "r²SCAN+rVV10 single point in VASP, after a rough start in RPBE, 25 runs (102 to 113 atoms): 268 to 618 s each on 32 vCPUs (AMD EPYC, Intel Xeon).", "r²SCAN+rVV10 relaxation of a molecule in VASP, with the learned potential PET-MAD choosing the steps, 4 runs (3 to 13 atoms): 92 to 1,055 s each on 8 vCPUs (AMD EPYC, Intel Xeon).", "r²SCAN+rVV10 single point of a molecule in VASP, after a rough start in RPBE, 4 runs (3 to 13 atoms): 73 to 161 s each on 8 vCPUs (AMD EPYC, Intel Xeon).", "search for the step's paths with the learned potential PET-MAD and D3(BJ) (113 atoms): 8,276 s on 16 vCPUs (AMD EPYC).", "searches for saddles and their ends with a learned potential, and not DFT, 3 runs (113 atoms): 33 to 475 s each on one shared H100.", "turning groups about their bonds, with no energies: 3 s on 4 vCPUs (Intel Xeon).", "r²SCAN+rVV10 search for saddles and their ends in VASP, with the learned potential PET-MAD choosing the steps (113 atoms): 25,561 s on 32 vCPUs (AMD EPYC).", "rev-vdW-DF2 single point in VASP, after a rough start in RPBE, 10 runs (108 to 113 atoms): 330 to 771 s each on 16 vCPUs (AMD EPYC, Intel Xeon).", "RPBE single point in VASP, after a rough start in RPBE, 10 runs (108 to 113 atoms): 205 to 795 s each on 16 vCPUs (AMD EPYC, Intel Xeon).", "HSE06-D3(BJ) single point in VASP, after a rough start in RPBE, 10 runs (108 to 113 atoms): 615 to 1,456 s each on 32 vCPUs (AMD EPYC).", "rev-vdW-DF2 single point of a molecule in VASP, after a rough start in RPBE, 2 runs (3 to 5 atoms): 31 to 36 s each on 8 vCPUs (AMD EPYC).", "RPBE single point of a molecule in VASP, after a rough start in RPBE, 2 runs (3 to 5 atoms): 17 to 18 s each on 8 vCPUs (AMD EPYC).", "HSE06-D3(BJ) single point of a molecule in VASP, after a rough start in RPBE, 2 runs (3 to 5 atoms): 25 to 28 s each on 8 vCPUs (AMD EPYC).", "r²SCAN+rVV10 force constants by finite differences in VASP, 9 runs (108 to 113 atoms): 5,396 to 11,151 s each on 32 vCPUs (AMD EPYC, Intel Xeon).", "r²SCAN+rVV10 force constants by finite differences in VASP, 2 runs (3 to 5 atoms): 363 to 617 s each on 8 vCPUs (AMD EPYC)."]}